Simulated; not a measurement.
{"formula": "C6H16GaNO", "space_group": "P2_1", "property": "electric field gradients and quadrupole couplings", "method": {"name": "r²SCAN+rVV10", "program": "dft", "known_error": "In our tests on 74 crystals, 83 quadrupole couplings of various elements lay typically 10% from the measured ones, and within 25% four times in five, though small ones can be far off."}, "notes": ["The gradients are for atoms at rest. Vzz is the tensor's principal value of largest size. A coupling is the size of eQVzz/h, for the isotope's tabulated quadrupole moment Q (Stone, IAEA, INDC(NDS)-0833, 2021). A site's number counts its element's sites in the structure's order.", "Our tests had no ²H, and no ¹⁴N in a molecule. Where water or a CH₃, NH₃ or NH₄ group turns, a measured coupling is an average, and can be far smaller.", "The remaining notes are on the crystal's structure and ground state.", "In a crystal of molecules, the gap in r²SCAN+rVV10 was typically 35 to 45% narrower than by G₀W₀ in our tests."], "caution": "Some of these results are doubtful; see the notes after them.", "structure": {"cell": {"a": 7.408, "b": 7.026, "c": 8.328, "beta": 104.79}, "sites": [["N", "2a", 0.1485, 0.0024, 0.1827], ["H", "2a", 0.0312, 0.1636, 0.3438], ["H", "2a", 0.0408, 0.0314, 0.0776], ["H", "2a", 0.1717, 0.2976, 0.2398], ["H", "2a", 0.2026, 0.1055, 0.6659], ["H", "2a", 0.1985, 0.3538, 0.6347], ["H", "2a", 0.1793, 0.8722, 0.8886], ["H", "2a", 0.2589, 0.26, 0.8382], ["H", "2a", 0.2712, 0.7255, 0.5936], ["H", "2a", 0.2774, 0.1414, 0.4061], ["H", "2a", 0.2991, 0.5406, 0.9491], ["H", "2a", 0.348, 0.1323, 0.0785], ["H", "2a", 0.4256, 0.8021, 0.4772], ["H", "2a", 0.4163, 0.6102, 0.1533], ["H", "2a", 0.3615, 0.5606, 0.4742], ["H", "2a", 0.4242, 0.8547, 0.9368], ["H", "2a", 0.4381, 0.9586, 0.2307], ["Ga", "2a", 0.0966, 0.747, 0.2806], ["C", "2a", 0.1671, 0.2412, 0.7141], ["C", "2a", 0.1579, 0.1613, 0.2997], ["C", "2a", 0.2923, 0.6388, 0.0502], ["C", "2a", 0.3093, 0.706, 0.4762], ["C", "2a", 0.3035, 0.8421, 0.9892], ["C", "2a", 0.3208, 0.9915, 0.1242], ["O", "2a", 0.1266, 0.6026, 0.0987]], "relaxed_in": "r²SCAN+rVV10", "starting_structure": "a measured one from the Crystallography Open Database"}, "values": {"sites": {"N": {"Vzz_1e21_V_per_m2": -6.06, "asymmetry": 0.61, "isotope": "14N", "quadrupole_coupling_size_MHz": 3.0, "highest_NQR_line_MHz": 2.7}, "H1": {"Vzz_1e21_V_per_m2": 2.76, "asymmetry": 0.07, "isotope": "2H", "quadrupole_coupling_size_MHz": 0.191, "highest_NQR_line_MHz": 0.146}, "H2": {"Vzz_1e21_V_per_m2": 2.32, "asymmetry": 0.14, "isotope": "2H", "quadrupole_coupling_size_MHz": 0.161, "highest_NQR_line_MHz": 0.126}, "H3": {"Vzz_1e21_V_per_m2": 2.56, "asymmetry": 0.07, "isotope": "2H", "quadrupole_coupling_size_MHz": 0.177, "highest_NQR_line_MHz": 0.136}, "H4": {"Vzz_1e21_V_per_m2": 2.9, "asymmetry": 0.05, "isotope": "2H", "quadrupole_coupling_size_MHz": 0.201, "highest_NQR_line_MHz": 0.153}, "H5": {"Vzz_1e21_V_per_m2": 2.89, "asymmetry": 0.05, "isotope": "2H", "quadrupole_coupling_size_MHz": 0.2, "highest_NQR_line_MHz": 0.152}, "H6": {"Vzz_1e21_V_per_m2": 2.71, "asymmetry": 0.03, "isotope": "2H", "quadrupole_coupling_size_MHz": 0.187, "highest_NQR_line_MHz": 0.142}, "H7": {"Vzz_1e21_V_per_m2": 2.95, "asymmetry": 0.05, "isotope": "2H", "quadrupole_coupling_size_MHz": 0.204, "highest_NQR_line_MHz": 0.155}, "H8": {"Vzz_1e21_V_per_m2": 2.91, "asymmetry": 0.04, "isotope": "2H", "quadrupole_coupling_size_MHz": 0.201, "highest_NQR_line_MHz": 0.153}, "H9": {"Vzz_1e21_V_per_m2": 2.75, "asymmetry": 0.07, "isotope": "2H", "quadrupole_coupling_size_MHz": 0.19, "highest_NQR_line_MHz": 0.146}, "H10": {"Vzz_1e21_V_per_m2": 2.63, "asymmetry": 0.06, "isotope": "2H", "quadrupole_coupling_size_MHz": 0.182, "highest_NQR_line_MHz": 0.139}, "H11": {"Vzz_1e21_V_per_m2": 2.67, "asymmetry": 0.06, "isotope": "2H", "quadrupole_coupling_size_MHz": 0.185, "highest_NQR_line_MHz": 0.141}, "H12": {"Vzz_1e21_V_per_m2": 2.91, "asymmetry": 0.04, "isotope": "2H", "quadrupole_coupling_size_MHz": 0.201, "highest_NQR_line_MHz": 0.153}, "H13": {"Vzz_1e21_V_per_m2": 2.55, "asymmetry": 0.05, "isotope": "2H", "quadrupole_coupling_size_MHz": 0.176, "highest_NQR_line_MHz": 0.134}, "H14": {"Vzz_1e21_V_per_m2": 2.9, "asymmetry": 0.04, "isotope": "2H", "quadrupole_coupling_size_MHz": 0.2, "highest_NQR_line_MHz": 0.153}, "H15": {"Vzz_1e21_V_per_m2": 2.76, "asymmetry": 0.03, "isotope": "2H", "quadrupole_coupling_size_MHz": 0.191, "highest_NQR_line_MHz": 0.144}, "H16": {"Vzz_1e21_V_per_m2": 2.66, "asymmetry": 0.06, "isotope": "2H", "quadrupole_coupling_size_MHz": 0.184, "highest_NQR_line_MHz": 0.14}, "Ga": {"Vzz_1e21_V_per_m2": -15.7, "asymmetry": 0.86, "Vzz_axis": "at 90° to its shortest bond (to O)", "isotope": "69Ga", "quadrupole_coupling_size_MHz": 65.1, "highest_NQR_line_MHz": 36.3}, "C1": {"Vzz_1e21_V_per_m2": -1.03, "asymmetry": 0.12}, "C2": {"Vzz_1e21_V_per_m2": 2.85, "asymmetry": 0.16}, "C3": {"Vzz_1e21_V_per_m2": 2.88, "asymmetry": 0.21}, "C4": {"Vzz_1e21_V_per_m2": -1.11, "asymmetry": 0.05}, "C5": {"Vzz_1e21_V_per_m2": 0.53, "asymmetry": 0.41}, "C6": {"Vzz_1e21_V_per_m2": 2.68, "asymmetry": 0.14}, "O": {"Vzz_1e21_V_per_m2": 15.7, "asymmetry": 0.55, "isotope": "17O", "quadrupole_coupling_size_MHz": 9.7, "highest_NQR_line_MHz": 2.76}}}, "ground_state": {"method": "r²SCAN+rVV10", "program": "dft", "energy_above_hull_meV_per_atom": 124, "magnetic_order": "none"}, "notes_on_the_results": {"notes": ["By Löwdin's projections, Ga's p orbital along the axis of Vzz holds 0.55 electrons, and the two across it 0.38 each on average. These counts move charge from anions to cations, so they compare only between sites with like neighbours, and to about 0.03 electron. In our tests an imbalance of under 0.2 electron followed the gradient poorly.", "Where the asymmetry is near 1, Vzz's sign and axis say little.", "The remaining notes are on the crystal's structure and ground state.", "Its volume ends 7% smaller than in the measured structure from which it began. The calculation leaves out thermal and zero-point expansion."]}, "run_times": {"this_property": ["r²SCAN+rVV10 single point with electric field gradients (50 atoms, 96 k-points): 26 s on 16 vCPUs (Intel Xeon).", "r²SCAN+rVV10 single point (50 atoms, 96 k-points): 17 s on 16 vCPUs (AMD EPYC).", "Together these used 11 vCPU-minutes."]}}